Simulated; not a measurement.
{"formula": "Y4NiRu2", "space_group": "R-3m", "property": "Bader charges", "method": {"name": "r²SCAN, with Bader's analysis of the density", "program": "our DFT code", "known_error": "In our tests on over 100 crystals, our DFT code's and VASP's mean charges of an element differed by 0.01 e in the median, and by about 0.3 e at most, in perchlorates, where our DFT code's match a calculation with all the electrons."}, "notes": ["A Bader charge is not an oxidation state: in a salt it's usually smaller, and in an alloy it also counts how the atoms share the space.", "Our own script averages the atoms' charges, and gives any maximum of the density on a bond between two like atoms of a non-metal or metalloid to those atoms.", "Electrons between the atoms, as in an electride, count as an atom's unless the density has a maximum there."], "structure": {"cell": {"a": 4.769, "c": 23.425}, "sites": [["Y", "6c", 0, 0, 0.1256], ["Y", "6c", 0, 0, 0.3761], ["Ni", "3a", 0, 0, 0], ["Ru", "6c", 0, 0, 0.2525]], "relaxed_in": "r²SCAN", "starting_structure": "a calculated one from the Alexandria database"}, "values": {"mean_charges_e": {"Y": 1.42, "Ni": -1.12, "Ru": -2.29}, "mean_basin_volumes_Å3": {"Y": 16.9, "Ni": 20.2, "Ru": 33.0}}, "ground_state": {"method": "r²SCAN", "program": "our DFT code", "energy_above_hull_meV_per_atom": 55, "magnetic_order": "none"}, "run_times": {"this_property": ["Our DFT code, r²SCAN single point with Bader charges (7 atoms, 784 k-points): 15 s on 4 vCPUs (AMD EPYC)."]}}